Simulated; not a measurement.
{"property": "hyperfine couplings of a paramagnetic defect, as ESR and ENDOR would see them", "host": "α-Al₂O₃", "formula": "Al2O3", "defect": "an interstitial N", "symbol": "N_i", "charge": 1, "spin_S": "1", "method": "Every coupling is calculated by DFT, and not measured, in the plane-wave PAW program VASP 6.6.1 (a patched build), with the tensors as in Szász, Hornos, Marsman and Gali (Phys. Rev. B 88, 075202). Each is under its method's name: the screened hybrid HSE06; DD-PBE0, an unscreened hybrid with a share of 1/ε∞ = 0.322 of exact exchange (with ε∞ from r²SCAN in our DFT code); the meta-GGA r²SCAN; or the GGA PBEsol. With less exact exchange a trapped carrier tends to spread further. The cell has 190 sites, on r²SCAN's lattice from our DFT code, with the Γ point alone, a cutoff of 400 eV and the PAW files Al_GW, N and O. The starting structure and the spin came from an earlier search over sites, shapes and spins, in r²SCAN and HSE06 in our DFT code. HSE06 relaxed it at that spin, aiming at forces under 0.05 eV/Å. Each method was then made self-consistent at that one structure and spin, from HSE06's orbitals. The contact term includes VASP's perturbative term for the core's polarisation at N and O, which VASP finds with a GGA's potential in every method. It leaves out the frozen core's polarisation at Al. The calculation is scalar-relativistic, with no spin–orbit coupling, and so has no g shift and no orbital term. It has no vibrations either. Nuclear spins, moments and abundances are from EasySpin's table, after Stone (IAEA INDC(NDS)-0658 and 0650).", "lab_check": "For nuclei other than transition-metal guests' own, the method passed its check against 73 measured couplings of 45 centres: HSE06's median error in a coupling's size was 7%, with 65 within 30%. DD-PBE0's was 7%, r²SCAN's 10% and PBEsol's 19%. HSE06's median error in 16 measured quadrupole couplings' sizes was 8%, and 58 of 71 centres had the point group of their source's model. Signs weren't checked, and many of the measured values were read from abstracts or from others' tables. Another 8 measured centres have no finished calculation.", "known_error": "In tests in HSE06 on a few centres, the largest coupling of the atom with the most spin changed by up to 7% in a cell twice as large (5 centres, in SiC, AlN, Si₃N₄ and HfO₂), by up to 3% with a higher cutoff and finer grids (9 centres), and by under 1% when relaxed further (10). In the first two of those tests, weaker couplings changed by up to 11% and 6%. All of those were at the Γ point. For five more centres in smaller cells of InGaZnO₄, In₂O₃ and ZnO, three of them at a mean-value point, the higher cutoff and finer grids changed none by over 4%. In narrower gaps the spin reaches further, and the errors are larger: for Se⁺ in Si, in PBEsol, 512 sites on a mesh changed the nearest Si's coupling by about 20%, and a weaker one by over a factor of two. Each PAW file was tested on a few small radicals or free ions, against all-electron X2C in PySCF in the same functional, with the coupling's operator by our own code. Each isotope below has VASP's error in a for the worst test with s-like spin, and for the worst with pure p or d spin, whose a comes from polarisation alone, where there was such a test. Those errors are percentages of the all-electron HSE06 value, and a positive one lies on the side away from zero. With p or d spin, much of r²SCAN's and PBEsol's difference from HSE06 in a is this error in the core's treatment, so b and the atoms' spins compare the functionals more fairly. The field gradients weren't tested in that way. Quadrupole couplings of B, Zn, Ga, Ge and In may be somewhat off. Searching 47 defects again, with three times the random moves, found a state that was over 0.1 eV lower at 5 of their 154 stable charges (3%), all in oxides.", "definitions": "Couplings are for H = S·A·I, with the state's whole spin S, and include the sign of the isotope's magnetic moment. The isotropic part a is the contact term. The axial part b is half of the dipolar principal value of largest size, so an axial tensor has a + 2b along its axis and a − b across it. At g = 2, 28.0 MHz splits a line by 1 mT. Vzz is the electric field gradient's principal value of largest size, and η is |Vxx − Vyy|/|Vzz|. In the methods other than HSE06, b and Vzz are from the principal values whose axes lie nearest to HSE06's. An atom's spin is the net spin, in electrons, of all the space that is nearer to it than to any other atom, so a vacancy's is shared among its neighbours. The parts by angular momentum are those within its PAW sphere, which misses much of a diffuse orbital and can take in some of a neighbour's. Places are in Å from the defect's middle. They and the axes are in the Cartesian frame of the primitive cell below. A small v is a vacancy.", "notes": ["The search met a lower state, at this charge or another, in which the host had rearranged further or another defect had formed. That state wasn't taken as a start.", "Another state, with S = 0, was relaxed too, and in HSE06 lies 0.08 eV above this one, which is too close to tell which is the ground state.", "The quadrupole coupling of Al may be somewhat too small, through its PAW file."], "structure_in_HSE06": {"in_words": "One N lies 0.64 Å from a 4-fold site of O, with 1 O at 1.26 Å and 2 Al at 1.90 to 2.15 Å. Of the host's other atoms, these have drawn apart: Al–O from 1.86 to 2.46 Å.", "atoms_as_element_x_y_z_spin": ["N 0.00 0.00 0.00 1.14", "O -0.01 -1.10 -0.62 0.55", "Al 0.87 1.11 -1.28 0.03", "Al -1.75 -0.51 1.13 0.02", "O -0.95 0.97 1.90 0.04", "Al 0.87 -2.14 0.65 0.01", "O 0.01 2.44 -0.35 0.02", "O 1.47 -0.68 1.86 0.04", "O -2.35 0.71 -0.32 0.04", "Al -1.75 -0.53 -1.75 0.00", "O 2.42 0.78 -0.35 0.03"]}, "spin_on_all_atoms_by_element": {"HSE06": {"Al": 0.06, "N": 1.14, "O": 0.8}, "DD-PBE0": {"Al": 0.06, "N": 1.16, "O": 0.78}, "r²SCAN": {"Al": 0.06, "N": 1.11, "O": 0.83}, "PBEsol": {"Al": 0.08, "N": 1.05, "O": 0.87}}, "isotopes": {"¹⁴N": {"I": "1", "γ/2π_MHz/T": 3.078, "Q_barn": 0.02044, "natural_abundance_percent": 99.632, "tests_on_radicals": {"with s-like spin": {"all_electron_a_in_HSE06_MHz": 127, "VASP's_error_percent": {"HSE06": 2, "r²SCAN": 13, "PBEsol": 5}}, "with pure p spin": {"all_electron_a_in_HSE06_MHz": 26.2, "VASP's_error_percent": {"HSE06": 6, "r²SCAN": 67, "PBEsol": 22}}, "VASP's_error_in_b_in_HSE06_percent": 3}}, "¹⁷O": {"I": "5/2", "γ/2π_MHz/T": -5.774, "Q_barn": -0.0256, "natural_abundance_percent": 0.038, "tests_on_radicals": {"with s-like spin": {"all_electron_a_in_HSE06_MHz": -275, "VASP's_error_percent": {"HSE06": 3, "r²SCAN": 15, "PBEsol": 6}}, "with pure p spin": {"all_electron_a_in_HSE06_MHz": -58.8, "VASP's_error_percent": {"HSE06": 5, "r²SCAN": 69, "PBEsol": 19}}, "VASP's_error_in_b_in_HSE06_percent": 2}}, "²⁷Al": {"I": "5/2", "γ/2π_MHz/T": 11.103, "Q_barn": 0.1466, "natural_abundance_percent": 100.0, "tests_on_radicals": {"with s-like spin": {"all_electron_a_in_HSE06_MHz": 640, "VASP's_error_percent": {"HSE06": -1, "r²SCAN": -5, "PBEsol": 0}}, "with pure p spin": {"all_electron_a_in_HSE06_MHz": -118, "VASP's_error_percent": {"HSE06": 4, "r²SCAN": 11, "PBEsol": -4}}, "VASP's_error_in_b_in_HSE06_percent": 0}}}, "about_the_shells": "No symmetry was imposed on the runs. The approximate point group has those of the crystal's operations that keep the nearby atoms within 0.07 Å (0.2 Å in a flexible network, if its bonds match), and the main spins and their couplings within 15%, in HSE06 or on a mesh if one was run. Spins and tensors are averaged over it, since the supercell and its k-point often have less symmetry than the defect. Where they split like nuclei by more than that, the group found is too low. A shell is the nuclei of one element that lie about as far from the defect's middle and whose principal values match within about 5% of the largest, by symmetry or by chance. Its values are their mean, and its place, neighbours and axis are those of one of them. Only the defect's own atoms, those with the most spin and the most strongly coupled are given, and none that lies nearly as close to the defect's image in the next cell. The values are for one frozen structure, whose spin can be gathered on fewer atoms than ESR finds. A real centre that hops or tunnels between like distortions shows their average, and one on another of the host's sites may differ.", "approximate_point_group": "C1", "shells": [{"nucleus": "¹⁴N", "count": 1, "role": "the defect's own and the one with the most spin in HSE06", "place_Å": "0.00 0.00 0.00", "neighbours": "1 O at 1.26 Å and 2 Al at 1.90 to 2.15 Å", "spin_on_each_atom": {"HSE06": 1.142, "DD-PBE0": 1.163, "r²SCAN": 1.114, "PBEsol": 1.05}, "spin_in_its_sphere_in_HSE06": {"s": 0.028, "p": 0.826}, "isotropic_a_MHz": {"HSE06": 19.6, "DD-PBE0": 21.4, "r²SCAN": 34.0, "PBEsol": 13.4}, "core's_part_of_a_in_HSE06_MHz": -33.7, "axial_b_MHz": {"HSE06": -17.7, "DD-PBE0": -18.1, "r²SCAN": -17.6, "PBEsol": -15.8}, "principal_values_in_HSE06_MHz": [47.3, 27.3, -15.9], "axis_of_b_in_HSE06": "0.00 0.91 0.41", "quadrupole_coupling_eQVzz/h_MHz": {"HSE06": 2.42, "DD-PBE0": 2.37, "r²SCAN": 2.7, "PBEsol": 2.6}, "η_in_HSE06": 0.17}, {"nucleus": "¹⁷O", "count": 1, "place_Å": "-0.01 -1.10 -0.62", "from_the_nearest_atom_with_the_most_spin_Å": 1.26, "neighbours": "1 N at 1.26 Å and 2 Al at 1.86 to 2.16 Å", "spin_on_each_atom": {"HSE06": 0.552, "DD-PBE0": 0.554, "r²SCAN": 0.542, "PBEsol": 0.531}, "spin_in_its_sphere_in_HSE06": {"s": 0.009, "p": 0.462}, "isotropic_a_MHz": {"HSE06": -25.1, "DD-PBE0": -28.9, "r²SCAN": -37.8, "PBEsol": -10.5}, "core's_part_of_a_in_HSE06_MHz": 42.9, "axial_b_MHz": {"HSE06": 26.6, "DD-PBE0": 27.0, "r²SCAN": 26.0, "PBEsol": 24.7}, "principal_values_in_HSE06_MHz": [-77.5, 28.1, -25.8], "quadrupole_coupling_eQVzz/h_MHz": {"HSE06": -6.48, "DD-PBE0": -6.54, "r²SCAN": -6.62, "PBEsol": -6.26}, "η_in_HSE06": 0.25}, {"nucleus": "²⁷Al", "count": 1, "place_Å": "0.87 1.11 -1.28", "from_the_nearest_atom_with_the_most_spin_Å": 1.9, "neighbours": "5 O at 1.78 to 2.00 Å and 1 N at 1.90 Å", "spin_on_each_atom": {"HSE06": 0.032, "DD-PBE0": 0.031, "r²SCAN": 0.029, "PBEsol": 0.033}, "spin_in_its_sphere_in_HSE06": {"s": 0.006, "p": 0.014, "d": 0.012}, "isotropic_a_MHz": {"HSE06": 23.4, "DD-PBE0": 23.4, "r²SCAN": 22.0, "PBEsol": 26.2}, "axial_b_MHz": {"HSE06": 5.02, "DD-PBE0": 5.07, "r²SCAN": 4.69, "PBEsol": 4.76}, "principal_values_in_HSE06_MHz": [33.4, 18.5, 18.2], "axis_of_b_in_HSE06": "0.47 0.68 -0.57", "quadrupole_coupling_eQVzz/h_MHz": {"HSE06": -6.34, "DD-PBE0": -6.23, "r²SCAN": -6.49, "PBEsol": -6.89}, "η_in_HSE06": 0.91}, {"nucleus": "¹⁷O", "count": 1, "place_Å": "1.47 -0.68 1.86", "from_the_nearest_atom_with_the_most_spin_Å": 2.47, "neighbours": "4 Al at 1.87 to 1.99 Å", "spin_on_each_atom": {"HSE06": 0.045, "DD-PBE0": 0.042, "r²SCAN": 0.05, "PBEsol": 0.057}, "spin_in_its_sphere_in_HSE06": {"s": 0.002, "p": 0.038}, "isotropic_a_MHz": {"HSE06": -8.81, "DD-PBE0": -9.08, "r²SCAN": -9.99, "PBEsol": -7.83}, "core's_part_of_a_in_HSE06_MHz": 3.16, "axial_b_MHz": {"HSE06": -4.3, "DD-PBE0": -4.13, "r²SCAN": -4.73, "PBEsol": -4.97}, "principal_values_in_HSE06_MHz": [-17.4, -4.54, -4.47], "axis_of_b_in_HSE06": "0.61 -0.32 0.72", "quadrupole_coupling_eQVzz/h_MHz": {"HSE06": 2.35, "DD-PBE0": 2.39, "r²SCAN": 2.19, "PBEsol": 2.04}, "η_in_HSE06": 0.4}, {"nucleus": "¹⁷O", "count": 1, "place_Å": "-2.35 0.71 -0.32", "from_the_nearest_atom_with_the_most_spin_Å": 2.47, "neighbours": "4 Al at 1.89 to 1.99 Å", "spin_on_each_atom": {"HSE06": 0.037, "DD-PBE0": 0.035, "r²SCAN": 0.04, "PBEsol": 0.044}, "spin_in_its_sphere_in_HSE06": {"s": 0.003, "p": 0.03}, "isotropic_a_MHz": {"HSE06": -10.2, "DD-PBE0": -10.3, "r²SCAN": -11.2, "PBEsol": -10.0}, "core's_part_of_a_in_HSE06_MHz": 2.4, "axial_b_MHz": {"HSE06": -3.36, "DD-PBE0": -3.27, "r²SCAN": -3.6, "PBEsol": -3.67}, "principal_values_in_HSE06_MHz": [-16.9, -6.94, -6.71], "axis_of_b_in_HSE06": "0.93 -0.36 0.10", "quadrupole_coupling_eQVzz/h_MHz": {"HSE06": 2.55, "DD-PBE0": 2.54, "r²SCAN": 2.46, "PBEsol": 2.42}, "η_in_HSE06": 0.35}, {"nucleus": "¹⁷O", "count": 1, "place_Å": "-0.95 0.97 1.90", "from_the_nearest_atom_with_the_most_spin_Å": 2.34, "neighbours": "4 Al at 1.85 to 2.00 Å", "spin_on_each_atom": {"HSE06": 0.043, "DD-PBE0": 0.04, "r²SCAN": 0.049, "PBEsol": 0.054}, "spin_in_its_sphere_in_HSE06": {"s": 0.002, "p": 0.037}, "isotropic_a_MHz": {"HSE06": -8.02, "DD-PBE0": -8.25, "r²SCAN": -8.63, "PBEsol": -7.07}, "core's_part_of_a_in_HSE06_MHz": 3.01, "axial_b_MHz": {"HSE06": -4.02, "DD-PBE0": -3.82, "r²SCAN": -4.54, "PBEsol": -4.69}, "principal_values_in_HSE06_MHz": [-16.1, -4.23, -3.77], "axis_of_b_in_HSE06": "-0.37 0.53 0.76", "quadrupole_coupling_eQVzz/h_MHz": {"HSE06": 2.08, "DD-PBE0": 2.11, "r²SCAN": 1.92, "PBEsol": 1.83}, "η_in_HSE06": 0.56}, {"nucleus": "²⁷Al", "count": 1, "place_Å": "0.87 -2.14 0.65", "from_the_nearest_atom_with_the_most_spin_Å": 2.4, "neighbours": "6 O at 1.79 to 1.99 Å", "spin_on_each_atom": {"HSE06": 0.006, "DD-PBE0": 0.005, "r²SCAN": 0.007, "PBEsol": 0.01}, "spin_in_its_sphere_in_HSE06": {"s": 0.002, "p": 0.002, "d": 0.003}, "isotropic_a_MHz": {"HSE06": 11.0, "DD-PBE0": 10.1, "r²SCAN": 12.3, "PBEsol": 15.2}, "axial_b_MHz": {"HSE06": 2.11, "DD-PBE0": 2.06, "r²SCAN": 2.09, "PBEsol": 2.22}, "principal_values_in_HSE06_MHz": [15.2, 9.01, 8.75], "axis_of_b_in_HSE06": "-0.47 0.68 -0.56", "quadrupole_coupling_eQVzz/h_MHz": {"HSE06": 5.34, "DD-PBE0": 5.35, "r²SCAN": 5.2, "PBEsol": 5.34}, "η_in_HSE06": 0.69}, {"nucleus": "¹⁷O", "count": 1, "place_Å": "2.42 0.78 -0.35", "from_the_nearest_atom_with_the_most_spin_Å": 2.57, "neighbours": "4 Al at 1.84 to 2.01 Å", "spin_on_each_atom": {"HSE06": 0.033, "DD-PBE0": 0.03, "r²SCAN": 0.038, "PBEsol": 0.044}, "spin_in_its_sphere_in_HSE06": {"s": 0.002, "p": 0.028}, "isotropic_a_MHz": {"HSE06": -6.69, "DD-PBE0": -6.81, "r²SCAN": -7.61, "PBEsol": -6.21}, "core's_part_of_a_in_HSE06_MHz": 2.32, "axial_b_MHz": {"HSE06": -3.21, "DD-PBE0": -3.04, "r²SCAN": -3.69, "PBEsol": -3.89}, "principal_values_in_HSE06_MHz": [-13.1, -3.51, -3.45], "axis_of_b_in_HSE06": "0.94 0.27 -0.20", "quadrupole_coupling_eQVzz/h_MHz": {"HSE06": 2.67, "DD-PBE0": 2.71, "r²SCAN": 2.5, "PBEsol": 2.38}, "η_in_HSE06": 0.18}], "zero_field_splitting": {"about": "It's for H = D(Sz² − S(S+1)/3) + E(Sx² − Sy²), and has only the electrons' magnetic dipole interaction, in one spin-polarised determinant. That leaves out spin–orbit coupling, which matters beside heavier atoms, or where two spins share one atom or a diatomic. It isn't corrected for spin contamination, which can change it by tens of per cent. A D or an E under about 150 MHz can be wholly the supercell's, and where E is near D/3, D's sign means little. Unless symmetry makes it zero, a small E beside a large D is rough, and is given only as a bound. It missed its check against 8 measured centres in diamond, SiC and h-BN: HSE06's median error in D's size was 42%, with 6 too large, and PBEsol's was 23%.", "D_MHz": {"HSE06": 33961, "DD-PBE0": 35345, "r²SCAN": 33527, "PBEsol": 27651}, "size_of_E_MHz": {"HSE06": "under 420", "DD-PBE0": "under 440", "r²SCAN": "under 430", "PBEsol": "under 330"}, "axis_in_HSE06": "0.01 0.92 0.40"}, "agreement_between_methods": {"about": "Each is against HSE06. The overlap is 1 − Σ|s − s′|/Σ(|s| + |s′|) over all atoms, and is 1 where their spins are the same. The counts and the mean are over the shells above that have a principal value of 5 MHz or more in HSE06, and the mean is of the changes' sizes, in the principal value whose axis lies nearest to that of HSE06's largest.", "DD-PBE0": {"overlap_of_the_atoms'_spins": 0.99, "shells_with_the_same_sign_of_a": "8 of 8", "same_strongest_shell": true, "mean_change_in_the_largest_principal_value_percent": 3}, "r²SCAN": {"overlap_of_the_atoms'_spins": 0.98, "shells_with_the_same_sign_of_a": "8 of 8", "same_strongest_shell": true, "mean_change_in_the_largest_principal_value_percent": 13}, "PBEsol": {"overlap_of_the_atoms'_spins": 0.94, "shells_with_the_same_sign_of_a": "8 of 8", "same_strongest_shell": true, "mean_change_in_the_largest_principal_value_percent": 12}}, "host_crystal": {"space_group": "R-3c", "primitive_cell_Å": ["-4.7596 0.0000 0.0000", "2.3798 -4.1219 0.0000", "-2.3798 1.3740 4.3321"], "supercell_matrix": [[-2, -3, -1], [0, 2, -1], [3, 0, -1]], "nearest_image_Å": 12.7}, "run_times": ["a rough start in PBEsol or PBEsol+U, an HSE06 relaxation, and the couplings in HSE06 and then in the three other methods, in VASP (191 atoms): 9,137 s on 16 vCPUs (AMD EPYC).", "a rough start in PBEsol or PBEsol+U and an HSE06 relaxation of the other state, in VASP (191 atoms): 4,670 s on 16 vCPUs (Intel Xeon)."]}